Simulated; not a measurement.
{"formula": "Mn2(CO3)3", "space_group": "P-1", "property": "relaxed structure and formation energy", "method": {"name": "r²SCAN+U (U = 1.7 eV on Mn)", "program": "dft", "known_error": "On oxides and halides with a U in our tests, it missed measured formation enthalpies by 0.03 eV per atom and volumes by 1% on average. Its competing phases and elements may have used any of our builds. Put on one zero, their energies agreed within 0.13 meV per atom in nine of ten, but about one magnetic run in fifty ended in another state."}, "notes": ["A learned potential took the relaxation's first steps, and DFT finished it. No distortion of lower symmetry was looked for, except any that an order of spins or orbitals brings, so the crystal may be unstable against one.", "The hull is built from a list of measured and predicted phases of these elements, in the same method. Most of those were relaxed by a learned potential and then loosely by DFT, which in a few left the potential's cell as it was.", "The energies of the metals with a U, and of O₂, F₂ and Cl₂, each have a shift that is fitted to measured formation enthalpies.", "A label such as Mn1 counts that element's sites, in the structure's order.", "The formation energy is relative to Mn's fitted energy, graphite and O₂'s fitted energy.", "Its gap is called direct or indirect in the zone of the magnetic cell, which is twice as large as the crystal's primitive cell and folds its bands.", "In our tests on oxides, the gap in r²SCAN with a U missed measured ones by 0.5 eV on average, and was about as often too wide as too narrow.", "r²SCAN+U can choose the wrong magnetic order, or give one to a crystal that really has none."], "caution": "Some of these results are doubtful; see the notes after them.", "structure": {"cell": {"a": 7.262, "b": 7.89, "c": 7.868, "alpha": 60.18, "beta": 84.7, "gamma": 89.64}, "sites": [["Mn", "2i", 0.0392, 0.174, 0.1612], ["Mn", "2i", 0.4603, 0.1697, 0.1677], ["C", "2i", 0.2403, 0.0774, 0.8731], ["C", "2i", 0.2539, 0.5388, 0.0861], ["C", "2i", 0.2559, 0.868, 0.5437], ["O", "2i", 0.0891, 0.8132, 0.6279], ["O", "2i", 0.0932, 0.0511, 0.812], ["O", "2i", 0.1048, 0.6225, 0.0562], ["O", "2i", 0.2333, 0.1621, 0.9791], ["O", "2i", 0.2515, 0.3482, 0.1579], ["O", "2i", 0.2648, 0.9859, 0.3538], ["O", "2i", 0.3979, 0.8079, 0.6302], ["O", "2i", 0.4009, 0.0396, 0.8267], ["O", "2i", 0.4129, 0.6215, 0.0623]], "relaxed_in": "r²SCAN+U (U = 1.7 eV on Mn)", "before_relaxation": {"source": "a calculated one from the Alexandria database", "space_group": "P-1", "cell": {"a": 7.382, "b": 7.982, "c": 7.995, "alpha": 60.4, "beta": 85.24, "gamma": 89.73}, "sites": [["Mn", "2i", 0.0388, 0.173, 0.1628], ["Mn", "2i", 0.4608, 0.1682, 0.1693], ["C", "2i", 0.2413, 0.0794, 0.8734], ["C", "2i", 0.2539, 0.5397, 0.0853], ["C", "2i", 0.255, 0.8691, 0.5425], ["O", "2i", 0.0905, 0.814, 0.6252], ["O", "2i", 0.0939, 0.0531, 0.8144], ["O", "2i", 0.1054, 0.6232, 0.0536], ["O", "2i", 0.2359, 0.1607, 0.9821], ["O", "2i", 0.2514, 0.3494, 0.1597], ["O", "2i", 0.262, 0.9861, 0.3542], ["O", "2i", 0.3977, 0.8119, 0.6273], ["O", "2i", 0.4005, 0.0446, 0.8248], ["O", "2i", 0.4119, 0.6218, 0.0607]]}}, "values": {"formation_energy_eV_per_atom": -1.621, "energy_above_hull_meV_per_atom": 62, "band_gap_eV": 1.01, "gap_is_direct": false, "least_direct_gap_eV": 1.03, "density_g_per_cm3": 2.47, "volume_Å3_per_atom": 13.9, "magnetic_order": "antiferromagnetic", "kind_of_order_is_decided_in_this_method": true, "net_moment_μB_per_formula_unit": 0.0, "dimensions_of_bonding": 3, "is_polar": false, "nearest_neighbours_Å": {"C–O": 1.24, "Mn–O": 1.87}, "neighbours": {"Mn1 and Mn2": "6 O (5 at 1.87 to 2.06 and 1 at 2.32 to 2.34 Å) [MnO₆ octahedron, uneven bonds, angles 69 to 101°]", "C1, C2 and C3": "3 O at 1.24 to 1.32 Å", "O1, O2, O3, O7, O8 and O9": "1 C at 1.24 to 1.29 Å and 1 Mn at 1.87 to 2.05 Å (C–O–Mn 130 to 143°)", "O4 and O6": "1 C at 1.30 Å and 2 Mn (1 at 1.95 and 1 at 2.32 to 2.34 Å)", "O5": "1 C at 1.32 Å and 2 Mn at 2.04 and 2.06 Å"}, "shortest_distances_of_other_pairs_Å": {"Mn–Mn": 3.06}, "lowest_mixture_of_other_formulas": [{"formula": "CO2", "space_group": "Pa-3", "share_of_atoms": 0.429, "formation_energy_eV_per_atom": -1.463, "structure_is_from": "the Materials Project"}, {"formula": "MnCO3", "space_group": "R-3c", "share_of_atoms": 0.357, "formation_energy_eV_per_atom": -1.855, "structure_is_from": "the Materials Project"}, {"formula": "MnO2", "space_group": "P4_2/mnm", "share_of_atoms": 0.214, "formation_energy_eV_per_atom": -1.836, "structure_is_from": "the Materials Project"}], "energy_above_that_mixture_meV_per_atom": 62}, "notes_on_the_results": {"notes": ["Through its 6 O, each Mn shares a face with 1 Mn, and corners with 6 C. Through its 3 O, each C shares corners with 4 Mn.", "No other structure of this formula was found to lie lower.", "Occupations of the d shells' natural orbitals, out of 1 for each spin, with U = 1.7 eV on Mn: Mn1, majority 1.00, 0.99 × 2, 0.98, 0.46 and minority 0.22, 0.13, 0.08, 0.06, 0.05; Mn2, majority 1.00, 0.99 × 2, 0.98, 0.47 and minority 0.22, 0.13, 0.08, 0.06, 0.05.", "The electrons with a U may settle in several states, and this is the lowest that a search found in this cell."]}, "run_times": {"relaxation_and_ground_state": ["The learned potential PET-OMat, first guess at the structure, which DFT may not use (28 atoms): 19 s on 4 vCPUs (AMD EPYC).", "r²SCAN+U single point, 45 runs (spin-polarised): from 13 s (56 atoms, 12 k-points, light settings) to 84 s (56 atoms, 75 k-points) on 16 vCPUs, summing to 25 min.", "r²SCAN+U search for the lowest filling of the orbitals (28 atoms, 8 k-points, spin-polarised, light settings): 32 s on 4 vCPUs (AMD EPYC).", "r²SCAN+U search for the lowest filling of the orbitals (56 atoms, 4 k-points, spin-polarised, light settings): 16 s on 16 vCPUs (AMD EPYC).", "r²SCAN+U relaxation (28 atoms, 60 k-points, spin-polarised, 8 steps): 46 s on 16 vCPUs (AMD EPYC).", "r²SCAN+U single point with band energies, 2 runs (56 atoms, 75 k-points, spin-polarised): 62 s (bands at 15 k-points) and 2.3 min (bands at 70 k-points) on 16 vCPUs (AMD EPYC).", "Together these used 7.8 vCPU-hours."]}}